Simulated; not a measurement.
{"formula": "Ni0.625Mg0.375TiO3", "space_group": "R-3", "property": "random alloy", "of": {"alloy": "Ni1-xMgxTiO3", "x": 0.375}, "method": {"name": "r²SCAN+U (U = 2.4 eV on Ni and 1.4 eV on Ti) on a special quasirandom cell of 80 atoms, at 0 K and without the entropy of mixing; the gap is HSE06's without spin–orbit coupling, from that cell's highest filled level to its lowest empty one", "program": "The DFT code, and icet 4.0 for the arrangement", "known_error": "In our tests on 44 magnetic insulators of 3d metals, HSE06 missed the measured gap, mostly an edge of absorption, by 0.7 eV on average, and was usually too wide."}, "notes": ["The gap is that of one small arrangement, whose outermost levels may lie on a few atoms, so it can differ in a larger cell.", "r²SCAN+U can choose the wrong magnetic order for an end member, or give one to a crystal that really has none.", "The distances are means over each shared site's 6 nearest atoms.", "The formation energy is relative to hcp Mg, Ni's fitted energy, Ti's fitted energy and O₂'s fitted energy.", "Our list of phases has no other structure of this formula, so none was compared."], "structure": {"cell": {"a": 5.047, "c": 13.836}, "sites": [[{"Ni": 0.625, "Mg": 0.375}, "6c", 0, 0, 0.1481], ["Ti", "6c", 0, 0, 0.3558], ["O", "18f", 0.0173, 0.7029, 0.2534]], "relaxed_in": "r²SCAN+U", "starting_structure": "one between the relaxed NiTiO3 and MgTiO3, both begun in the structure of NiTiO3, which is a measured one from the Crystallography Open Database"}, "values": {"band_gap_eV": 4.41, "mixing_energy_meV_per_atom": -1.1, "interaction_parameter_eV_per_shared_site": -0.024, "formation_energy_eV_per_atom": -2.772, "net_spin_moment_μB_per_atom": 0.0, "mean_sizes_of_spin_moments_in_atomic_spheres_μB": {"Ni": 1.69}, "density_g_per_cm3": 4.62, "volume_Å3_per_atom": 10.17, "volume_above_vegards_law_percent": 0.0, "mean_nearest_neighbour_distances_Å": {"Ni–O": 2.08, "Mg–O": 2.09}}, "ground_state": {"method": "r²SCAN+U", "program": "dft", "energy_above_hull_meV_per_atom": 1}, "notes_on_the_results": {"notes": ["The cell's spins were started in the antiferromagnetic order that was found for NiTiO3. No other start was tried, so a lower state may exist, and a real alloy's spins may be disordered. The mixing energy is taken from each end member's own lowest state, which for MgTiO3 has no moments.", "The search for the arrangement kept half of the Mg atoms on the sites of each direction of spin, as a random alloy has them on average.", "The structure is the supercell's average, in NiTiO3's symmetry, and the atoms lie up to 0.04 Å from its sites. A learned potential took the relaxation's first steps, and DFT finished it."]}, "run_times": {"this_property": ["r²SCAN+U single point, 10 runs: from 5 s (10 atoms, 98 k-points, spin-polarised) to 11 s (10 atoms, 432 k-points) on 4 vCPUs, summing to 86 s.", "r²SCAN+U single point, 8 runs (spin-polarised): from 6 s (20 atoms, 64 k-points, light settings) to 12 min (80 atoms, 60 k-points) on 16 vCPUs, summing to 13 min.", "r²SCAN+U relaxation, 2 runs (10 atoms, 98 k-points): 9 s (6 steps) and 17 s (spin-polarised, 7 steps) on 4 vCPUs.", "r²SCAN+U relaxation (80 atoms, 3×3×3 k-mesh, spin-polarised, 5 steps): 5.9 min on 16 vCPUs (Intel Xeon).", "r²SCAN+U single point with band energies, 4 runs (spin-polarised): from 12 s (20 atoms, 256 k-points, bands at 46 k-points) to 14 min (80 atoms, 60 k-points, bands at 30 k-points) on 16 vCPUs, summing to 36 min.", "r²SCAN+U single point with band energies, 2 runs (20 atoms, 256 k-points, spin-polarised): 3 s (bands at 31 k-points) and 3 s (bands at 30 k-points) on one H100 GPU.", "r²SCAN+U single point with band energies, 3 runs (10 atoms, 432 k-points): from 11 s (bands at 30 k-points) to 14 s (bands at 62 k-points) on 4 vCPUs (AMD EPYC), summing to 39 s.", "The learned potential PET-MAD, first guess at the structure, which DFT may not use (10 atoms): 17 s on 4 vCPUs (AMD EPYC).", "The learned potential PET-OMat, relaxations of the shaken end members, with the choice of their supercell (80 atoms): 30 s on 4 vCPUs (Intel Xeon).", "icet and the learned potential PET-OMat, search for a special quasirandom structure, and its relaxation to start DFT from, 2 runs (80 atoms): 41 to 45 s each on 4 vCPUs (AMD EPYC).", "HSE06 single point with band energies (80 atoms, 8 k-points, bands at 3 k-points, spin-polarised): 15 min on 32 vCPUs (Intel Xeon).", "Together these used 23 vCPU-hours and 6 s of an H100.", "Its runs, timed or not, include those on its pure end members."]}}